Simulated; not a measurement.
{"formula": "CsPuTe2", "space_group": "R-3m", "property": "relaxed structure and formation energy", "method": {"name": "r²SCAN+rVV10", "program": "dft", "known_error": "On compounds of Pa to Cm in our tests, with or without rVV10, it missed over 50 measured formation enthalpies by 0.07 to 0.08 eV per atom and 147 volumes by 2.2% on average."}, "notes": ["A learned potential took the relaxation's first steps, and DFT finished it. No distortion of lower symmetry was looked for, except any that an order of spins or orbitals brings, so the crystal may be unstable against one.", "The values with spin–orbit coupling rest on a further run, with no atom moved and the spins started along c. All the others leave it out. With Pa to Cm we haven't tested the coupling's effect on the formation energy against measurement, and it can differ much between functionals and between programs.", "The hull is built from a list of measured and predicted phases of these elements, in the same method. Most of those were relaxed by a learned potential and then loosely by DFT, which in a few left the potential's cell as it was.", "In our tests the cohesive energies of Th to Cm missed by up to 1 eV per atom.", "The density takes Pu's mass number as 244.", "The formation energy is relative to bcc Cs, distorted δ-Pu (not its usual form, antiferromagnetic in r²SCAN+rVV10, unlike the real metal) and trigonal Te.", "A partly filled 5f shell has several states in r²SCAN, and a calculation can end in one that is up to 0.1 eV per atom above the lowest, with another gap and another ranking of the magnetic orders.", "The moments on plutonium are the spins alone, without the orbital moment, which opposes the spin and is usually as large or larger. The real moments on plutonium, and their order, may be quite different, or they may vanish. With five 5f electrons plutonium's real moment is about 1 μB at most, and with six it is zero, so a larger spin here doesn't mean a larger real moment.", "Plutonium has no stable isotope, so this crystal is radioactive.", "r²SCAN+rVV10 can choose the wrong magnetic order, or give one to a crystal that really has none."], "caution": "Some of these results are doubtful; see the notes after them.", "structure": {"cell": {"a": 4.636, "c": 26.362}, "sites": [["Cs", "3a", 0, 0, 0], ["Pu", "3b", 0, 0, 0.5], ["Te", "6c", 0, 0, 0.2309]], "relaxed_in": "r²SCAN+rVV10", "before_relaxation": {"source": "a calculated one from the Alexandria database", "space_group": "R-3m", "cell": {"a": 4.632, "c": 26.615}, "sites": [["Cs", "3a", 0, 0, 0], ["Pu", "3b", 0, 0, 0.5], ["Te", "6c", 0, 0, 0.2295]]}}, "values": {"formation_energy_eV_per_atom": -1.47, "energy_above_hull_meV_per_atom": 0, "cohesive_energy_eV_per_atom": 3.84, "band_gap_eV": 0.13, "gap_is_direct": false, "least_direct_gap_eV": 0.65, "density_g_per_cm3": 6.42, "volume_Å3_per_atom": 40.89, "magnetic_order": "ferromagnetic", "kind_of_order_is_decided_in_this_method": false, "net_moment_μB_per_formula_unit": 5.0, "formation_energy_with_spin_orbit_eV_per_atom": -1.443, "band_gap_with_spin_orbit_eV": 0.13, "dimensions_of_bonding": 3, "is_polar": false, "nearest_neighbours_Å": {"Pu–Te": 3.17, "Cs–Te": 3.8}, "neighbours": {"Cs": "6 Te at 3.80 Å", "Pu": "6 Te at 3.17 Å [PuTe₆ octahedron, angles 86 to 94°]", "Te": "3 Pu at 3.17 Å and 3 Cs at 3.80 Å"}, "lowest_mixture_of_other_formulas": [{"formula": "Cs2Pu3Te6", "space_group": "C2/m", "share_of_atoms": 0.458, "formation_energy_eV_per_atom": -1.355, "structure_is_from": "Alexandria"}, {"formula": "CsPu2Te3", "space_group": "P6_3/mmc", "share_of_atoms": 0.375, "formation_energy_eV_per_atom": -1.468, "structure_is_from": "Alexandria"}, {"formula": "Cs5Te3", "space_group": "I4/m", "share_of_atoms": 0.167, "formation_energy_eV_per_atom": -1.231, "structure_is_from": "the Materials Project"}], "energy_above_that_mixture_meV_per_atom": -93}, "notes_on_the_results": {"notes": ["Another state ties with parallel spins, which are shown by convention.", "Through its 6 Te, Pu shares edges with 6 Pu. That count leaves out Cs.", "Another structure of this formula, one from Alexandria in space group P6_3/mmc, lies 1 meV per atom above the crystal, which counts as a tie, and has nearly the same volume.", "The magnetic order is undecided, since the lowest states are too close to rank with confidence.", "A distortion to a lower symmetry strains the crystal by up to 1.2%, which is averaged out in the structure that is given.", "The band gap is indirect, from Γ to a point near k = (0.26, 0.26, 1.5). Both edges of the gap belong to the majority spin. The least direct gap within one spin lies at the zone-boundary point k = (0, 0, 1.5). Here k is in the reciprocal axes of the conventional cell.", "Spin–orbit coupling changes the gap by at most a third, and on average narrows the direct gaps by under a third of the least one, so the bands are taken not to be inverted by it.", "In r²SCAN+rVV10, a gap as narrow as this crystal's is often half the real one, or less."]}, "run_times": {"relaxation_and_ground_state": ["The learned potential PET-OMat, first guess at the structure, which DFT may not use (4 atoms): 11 s on 4 vCPUs (AMD EPYC).", "r²SCAN+rVV10 single point, 10 runs (4 atoms, spin-polarised): from 23 s (392 k-points, light settings) to 2.0 min (196 k-points, light settings) on 4 vCPUs, summing to 7.8 min.", "r²SCAN+rVV10 single point, 11 runs (spin-polarised): from 13 s (8 atoms, 100 k-points, light settings) to 94 s (8 atoms, 150 k-points, light settings) on 16 vCPUs, summing to 7.7 min.", "r²SCAN+rVV10 relaxation, 6 runs (spin-polarised): from 39 s (4 atoms, 256 k-points, 6 steps) to 2.5 min (8 atoms, 80 k-points, 6 steps) on 16 vCPUs, summing to 8.4 min.", "r²SCAN+rVV10 single point with band energies, 2 runs (4 atoms, 256 k-points, spin-polarised): 64 s (bands at 220 k-points) and 69 s (bands at 60 k-points) on 16 vCPUs (Intel Xeon).", "r²SCAN+rVV10 single point with band energies (4 atoms, 72 k-points, bands at 16 k-points, spin-polarised): 46 s on 4 vCPUs (AMD EPYC).", "r²SCAN+rVV10+SOC single point with band energies, 2 runs (4 atoms, 72 k-points): 2.6 min (with a search for the band edges over many further k-points) and 3.0 min (bands at 16 k-points) on 16 vCPUs.", "Together these used 7.0 vCPU-hours."]}}